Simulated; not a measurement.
{"formula": "MgCuP", "space_group": "P-62m", "property": "relaxed structure and formation energy", "method": {"name": "r²SCAN", "program": "dft", "known_error": "On compounds other than oxides and halides in our tests, it missed measured formation enthalpies by 0.06 eV per atom and volumes by 1.6% on average. Its competing phases and elements may have used any of our builds. Put on one zero, their energies agreed within 0.13 meV per atom in nine of ten, but about one magnetic run in fifty ended in another state."}, "notes": ["A learned potential took the relaxation's first steps, and DFT finished it. No distortion of lower symmetry was looked for, except any that an order of spins or orbitals brings, so the crystal may be unstable against one.", "The hull is built from a list of measured and predicted phases of these elements, in the same method. Most of those were relaxed by a learned potential and then loosely by DFT, which in a few left the potential's cell as it was.", "In our tests the cohesive energies of 22 transition metals missed by 0.4 eV per atom on average, and a compound carries its elements' errors in proportion.", "A label such as P1 counts that element's sites, in the structure's order.", "The formation energy is relative to hcp Mg, fcc Cu and black P (measured enthalpies usually start from red P or else from white P, which lies higher)."], "caution": "Some of these results are doubtful; see the notes after them.", "structure": {"cell": {"a": 6.315, "c": 3.8}, "sites": [["Mg", "3f", 0.4115, 0, 0], ["Cu", "3g", 0.7492, 0, 0.5], ["P", "1a", 0, 0, 0], ["P", "2d", "1/3", "2/3", 0.5]], "relaxed_in": "r²SCAN", "before_relaxation": {"source": "a calculated one from the Open Quantum Materials Database", "space_group": "P-62m", "cell": {"a": 6.321, "c": 3.805}, "sites": [["Mg", "3f", 0.4148, 0, 0], ["Cu", "3g", 0.75, 0, 0.5], ["P", "1a", 0, 0, 0], ["P", "2d", "1/3", "2/3", 0.5]]}}, "values": {"formation_energy_eV_per_atom": -0.502, "energy_above_hull_meV_per_atom": 9, "cohesive_energy_eV_per_atom": 3.5, "band_gap_eV": 0.0, "states_at_fermi_level_per_eV_per_atom": 0.006, "unenhanced_sommerfeld_coefficient_mJ_per_K2_per_mol_of_atoms": 0.015, "density_g_per_cm3": 4.51, "volume_Å3_per_atom": 14.58, "magnetic_order": "none", "dimensions_of_bonding": 3, "is_polar": false, "nearest_neighbours_Å": {"Cu–P": 2.41, "Mg–P": 2.6}, "neighbours": {"Mg": "5 P (1 at 2.60 and 4 at 2.69 Å) and 6 Cu (2 at 2.86 and 4 at 2.96 Å)", "Cu": "4 P (2 at 2.41 and 2 at 2.47 Å), 2 Cu at 2.74 Å and 6 Mg (2 at 2.86 and 4 at 2.96 Å) [CuP₄ tetrahedron, angles 98 to 115°]", "P1": "6 Cu at 2.47 Å and 3 Mg at 2.60 Å [PCu₆Mg₃ tricapped trigonal prism]", "P2": "3 Cu at 2.41 Å and 6 Mg at 2.69 Å [PCu₃Mg₆ tricapped trigonal prism]"}, "shortest_distances_of_other_pairs_Å": {"Mg–Mg": 3.3}, "lowest_mixture_of_other_formulas": [{"formula": "Mg3P2", "space_group": "Ia-3", "share_of_atoms": 0.556, "formation_energy_eV_per_atom": -0.824, "structure_is_from": "the Materials Project"}, {"formula": "Cu2P", "space_group": "Fm-3m", "share_of_atoms": 0.333, "formation_energy_eV_per_atom": -0.123, "structure_is_from": "Alexandria"}, {"formula": "Cu", "share_of_atoms": 0.111}], "energy_above_that_mixture_meV_per_atom": -4}, "notes_on_the_results": {"notes": ["The states at the Fermi level are averaged over about 0.1 eV. The mesh of k-points doesn't resolve so few, so they and the Sommerfeld coefficient are only rough.", "Through its 5 P, Mg shares edges with 6 Mg and 6 Cu, and corners with 10 Mg (Mg–P–Mg 120 to 139°) and 6 Cu. Through its 4 P, Cu shares edges with 6 Mg and 2 Cu, and corners with 6 Mg and 10 Cu (Cu–P–Cu 100 to 143°).", "The crystal lies 9 meV per atom above another structure of this formula, one from the Materials Project in space group Pnma. That structure has a formation energy of −0.511 eV per atom and 14.7 Å³ per atom, and is listed with 12 atoms in its primitive cell. On its own mesh of k-points, that structure's gap is 0.3 eV in r²SCAN (a full calculation, which looks between those k-points, may find it up to 1 eV narrower, or closed).", "No lower state came from starting with parallel spins.", "Any gap is under 0.05 eV, as the valence and conduction bands touch or nearly do.", "Its bands, in r²SCAN, touch or overlap only slightly, and that functional can close a real gap."]}, "run_times": {"relaxation_and_ground_state": ["The learned potential PET-MAD, first guess at the structure, which DFT may not use (9 atoms): 10 s on 4 vCPUs (AMD EPYC).", "r²SCAN single point, 6 runs (9 atoms): from 9 s (324 k-points, light settings) to 18 s (832 k-points) on 4 vCPUs (AMD EPYC), summing to 79 s.", "r²SCAN relaxation (9 atoms, 200 k-points, 5 steps): 14 s on 4 vCPUs (AMD EPYC).", "r²SCAN single point with band energies, 3 runs (9 atoms, 200 k-points): from 9 s (bands at 18 k-points) to 17 s (bands at 109 k-points) on 4 vCPUs (AMD EPYC), summing to 38 s.", "r²SCAN single point with band energies (9 atoms, 200 k-points, bands at 440 k-points): 14 s on 16 vCPUs (AMD EPYC).", "Together these used 13 vCPU-minutes."]}}